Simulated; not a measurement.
{"formula": "K2HfBr6", "space_group": "Fm-3m", "property": "relaxed structure and formation energy", "method": {"name": "r²SCAN+rVV10", "program": "dft"}, "notes": ["A learned potential took the relaxation's first steps, and DFT finished it. No distortion of lower symmetry was looked for, except any that an order of spins or orbitals brings, so the crystal may be unstable against one.", "The values with spin–orbit coupling rest on a further run, with no atom moved. All the others leave it out.", "The hull is built from a list of measured and predicted phases of these elements, in the same method. Most of those were relaxed by a learned potential and then loosely by DFT, which in a few left the potential's cell as it was.", "In our tests the cohesive energies of 22 transition metals missed by 0.4 eV per atom on average, and a compound carries its elements' errors in proportion.", "The formation energy is relative to bcc K, hcp Hf and solid Br₂.", "The gap of a halide in r²SCAN+rVV10 is typically 25 to 35% too narrow, by our tests.", "With spin–orbit coupling a gap in r²SCAN+rVV10 is usually too narrow, so it needn't be nearer the real one than the gap without."], "structure": {"cell": {"a": 10.475}, "sites": [["K", "8c", 0.25, 0.25, 0.25], ["Hf", "4a", 0, 0, 0], ["Br", "24e", 0.2483, 0, 0]], "relaxed_in": "r²SCAN+rVV10", "before_relaxation": {"source": "a calculated one from the Alexandria database", "space_group": "Fm-3m", "cell": {"a": 10.789}, "sites": [["K", "8c", 0.25, 0.25, 0.25], ["Hf", "4a", 0, 0, 0], ["Br", "24e", 0.2429, 0, 0]]}}, "values": {"formation_energy_eV_per_atom": -1.809, "energy_above_hull_meV_per_atom": 17, "cohesive_energy_eV_per_atom": 3.75, "band_gap_eV": 3.45, "gap_is_direct": true, "least_direct_gap_eV": 3.45, "density_g_per_cm3": 4.25, "volume_Å3_per_atom": 31.92, "magnetic_order": "none", "formation_energy_with_spin_orbit_eV_per_atom": -1.806, "band_gap_with_spin_orbit_eV": 3.28, "least_direct_gap_with_spin_orbit_eV": 3.28, "dimensions_of_bonding": 3, "is_polar": false, "nearest_neighbours_Å": {"Hf–Br": 2.6, "K–Br": 3.7}, "neighbours": {"K": "12 Br at 3.70 Å [KBr₁₂ cuboctahedron]", "Hf": "6 Br at 2.60 Å [HfBr₆ octahedron]", "Br": "1 Hf at 2.60 Å and 4 K at 3.70 Å"}, "lowest_mixture_of_other_formulas": [{"formula": "KHf2Br9", "space_group": "P2/c", "share_of_atoms": 0.667, "formation_energy_eV_per_atom": -1.655, "structure_is_by_analogy": true}, {"formula": "KBr", "space_group": "Fm-3m", "share_of_atoms": 0.333, "formation_energy_eV_per_atom": -1.979, "structure_is_from": "the Materials Project"}], "energy_above_that_mixture_meV_per_atom": -46}, "notes_on_the_results": {"notes": ["The crystal lies 17 meV per atom above another structure of this formula, one from Alexandria in space group P2_1/c. That structure has a formation energy of −1.826 eV per atom and 31.8 Å³ per atom, and is listed with 18 atoms in its primitive cell. On its own mesh of k-points, that structure's gap is 3.7 eV in r²SCAN+rVV10.", "The relaxed crystal is itself among the listed phases, one built by analogy with a form of Cs₂HfBr₆.", "No moments survive from a start with parallel spins.", "The band gap is direct, at Γ."], "on_the_method": {"known_error": "On compounds with a large volume per atom in our tests, it missed measured formation enthalpies by 0.06 eV per atom and volumes by 1.7% on average. Its competing phases and elements may have used any of our builds. Put on one zero, their energies agreed within 0.13 meV per atom in nine of ten, but about one magnetic run in fifty ended in another state."}}, "run_times": {"relaxation_and_ground_state": ["r²SCAN+rVV10 single point, 2 runs (9 atoms, 3×3×3 k-mesh): 7 s and 13 s (spin-polarised) on 4 vCPUs (Intel Xeon).", "r²SCAN+rVV10 relaxation, 2 runs (9 atoms): 16 s (3×3×3 k-mesh, 5 steps) and 17 s (5×5×5 k-mesh, 2 steps) on 4 vCPUs (Intel Xeon).", "r²SCAN+rVV10 single point with band energies, 2 runs (9 atoms, 3×3×3 k-mesh): 10 s (bands at 20 k-points) and 11 s (bands at 2 k-points) on 4 vCPUs (Intel Xeon).", "r²SCAN+rVV10+SOC single point with band energies, 2 runs (9 atoms, 3×3×3 k-mesh): 6 s (with a search for the band edges over many further k-points) and 8 s (bands at 7 k-points) on 16 vCPUs (Intel Xeon).", "Together these used 8.7 vCPU-minutes."]}}